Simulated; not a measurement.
{"material": "amorphous Al₀.₅Dy₀.₅O₁.₀₉N₀.₂₇ on 4H-SiC", "family": "amorphous insulators on GaN and silicon carbide", "design": {"channel": "4H-SiC", "host": "Al", "guest": "Dy", "share": 0.5, "nitrogen": 0.2}, "what": "one periodic stack of amorphous Al₀.₅Dy₀.₅O₁.₀₉N₀.₂₇ and 4H-SiC(0001), with two interfaces", "formula": "Al22Dy22C120H24N14O57Si120", "method": "Quenched from the melt with the learned potential PET-MAD, and partly relaxed in r²SCAN (our DFT code) with the channel's inner planes held. The barriers use this stack's line-up, HSE06 edges for the channel, and dielectric-dependent PBE0 edges for the vibrating glass. The channel is two mirrored halves, whose backs are capped with hydrogen and face each other across a gap.", "check_against_measurements": {"summary": "Barriers for holes were compared with 18 photoemission values from three groups, mostly of simple oxides on GaN. A change of insulator within one group's values was 0.63 eV off, against 1.03 eV for predicting no change, but among the metal oxides alone it was hardly better than predicting no change. Barriers for electrons failed the same check (1.6 eV off, no better than no change), and oxynitrides, the interface's own dipole and the other properties are unchecked.", "properties": {"barrier for holes": {"bar": "missed, with an error in a change of 0.63 eV, where 0.5 was allowed and predicting no change gives 1.03", "least_change_taken_as_resolved": "0.65 eV"}}, "failed": {"barrier for electrons": "an error in a change of 1.63 eV, against a bar of 0.50 and 1.60 for predicting no change"}}, "known_limit": "Against 12 measured cases on GaN and SiC, ten of this method's conduction edges were within about 0.8 eV, as often high as low. MgO's was about 3 eV too low, and that of an oxide of Al and Ti 1.5 eV too high. So a change in the barrier for electrons between insulators was no better than predicting none. Where our DFT code holds a lanthanide's 4f shell in the core, it uses pslibrary's PAW files with an added f projector. That projector was set by agreement with VASP, so a repeat in VASP isn't wholly independent.", "caveats": ["The learned potential treated Dy as Y. DFT has Dy with its 4f shell in the core, so the edges leave out any 4f levels.", "By our own rule, a cell is partly crystallised if its cations' strongest Bragg peak is over half a perfect crystal's. Glassy ones have 0.15 to 0.4 of it, and some lie between.", "The hybrid's gaps of these glasses can miss those of real films by about 2 eV either way. Silica's is 9.9 eV against a measured 8.9 (Afanas'ev and Stesmans, 2000), and MgO's barriers on GaN are 2.3 eV for holes and 0.1 for electrons, against a measured 1.2 and 2.8 (Supardan and colleagues, 2019)."], "against_photoemission": "This very pair wasn't compared. In the check's Al₂O₃ on 4H-SiC, the insulator's conduction edge over the channel's valence edge is 0.82 eV below one group's measured value, and the barrier for holes is 0.71 eV above one group's measured value. In the check's Al₂Hf₂O₇ on 4H-SiC, the insulator's conduction edge over the channel's valence edge is 0.24 eV below one group's measured value, and the barrier for holes is 1.01 eV above one group's measured value. Nitrogen moves the valence edge, and this design may miss by another amount.", "quench_ps": 13.8, "partly_crystallised": false, "strongest_bragg_peak_of_the_cations": 0.211, "barriers_ev": {"electrons": 0.28, "holes": 1.446}, "r2scan_gap_at_one_k_point_ev": 2.325, "largest_force_left_ev_angstrom": 0.053, "structure_from_learned_potential": {"lattice_angstrom": [[9.228, 5.328, 0.0], [-9.228, 5.328, 0.0], [0.0, 0.0, 45.958]], "sites_fractional": [["Si", 0.9999, 0.4998, 0.5986], ["Si", 0.1684, 0.8364, 0.5987], ["Si", 0.0022, 0.0023, 0.5976], ["Si", 0.1683, 0.3361, 0.599], ["Si", 0.333, 0.6708, 0.5941], ["Si", 0.3395, 0.1684, 0.5965], ["Si", 0.4978, 0.5021, 0.5934], ["Si", 0.666, 0.8339, 0.5972], ["Si", 0.5002, 0.0023, 0.5931], ["Si", 0.6684, 0.3392, 0.5967], ["Si", 0.8337, 0.6692, 0.5968], ["Si", 0.8279, 0.1652, 0.5977], ["C", 0.164, 0.6671, 0.5833], ["C", 0.3319, 0.0001, 0.5819], ["C", 0.1695, 0.17, 0.5842], ["C", 0.3298, 0.5014, 0.5821], ["C", 0.5016, 0.8346, 0.5816], ["C", 0.5021, 0.3365, 0.5821], ["C", 0.6677, 0.6688, 0.5824], ["C", 0.8336, 0.0016, 0.5838], ["C", 0.6675, 0.1713, 0.5825], ["C", 0.8363, 0.5033, 0.5835], ["C", 0.0013, 0.8355, 0.5838], ["C", 0.9989, 0.3325, 0.5848], ["Si", 0.1654, 0.6666, 0.5419], ["Si", 0.3321, 0.9996, 0.5413], ["Si", 0.1669, 0.1673, 0.5424], ["Si", 0.3318, 0.4996, 0.5411], ["Si", 0.5004, 0.8332, 0.5409], ["Si", 0.5004, 0.3335, 0.5412], ["Si", 0.6674, 0.6675, 0.5414], ["Si", 0.8336, 0.0005, 0.5422], ["Si", 0.6674, 0.168, 0.5414], ["Si", 0.8342, 0.5007, 0.542], ["Si", 0.0005, 0.8338, 0.5422], ["Si", 0.9999, 0.3331, 0.5426], ["C", 0.1667, 0.5, 0.5279], ["C", 0.3333, 0.8333, 0.5279], ["C", 0.1667, 1.0, 0.5279], ["C", 0.3333, 0.3333, 0.5279], ["C", 0.5, 0.6667, 0.5279], ["C", 0.5, 0.1667, 0.5279], ["C", 0.6667, 0.5, 0.5279], ["C", 0.8333, 0.8333, 0.5279], ["C", 0.6667, 1.0, 0.5279], ["C", 0.8333, 0.3333, 0.5279], ["C", 0.0, 0.6667, 0.5279], ["C", 0.0, 0.1667, 0.5279], ["Si", 0.1667, 0.5, 0.4867], ["Si", 0.3333, 0.8333, 0.4867], ["Si", 0.1667, 1.0, 0.4867], ["Si", 0.3333, 0.3333, 0.4867], ["Si", 0.5, 0.6667, 0.4867], ["Si", 0.5, 0.1667, 0.4867], ["Si", 0.6667, 0.5, 0.4867], ["Si", 0.8333, 0.8333, 0.4867], ["Si", 0.6667, 1.0, 0.4867], ["Si", 0.8333, 0.3333, 0.4867], ["Si", 0.0, 0.6667, 0.4867], ["Si", 0.0, 0.1667, 0.4867], ["C", 0.1667, 0.6667, 0.473], ["C", 0.3333, 0.0, 0.473], ["C", 0.1667, 0.1667, 0.473], ["C", 0.3333, 0.5, 0.473], ["C", 0.5, 0.8333, 0.473], ["C", 0.5, 0.3333, 0.473], ["C", 0.6667, 0.6667, 0.473], ["C", 0.8333, 0.0, 0.473], ["C", 0.6667, 0.1667, 0.473], ["C", 0.8333, 0.5, 0.473], ["C", 0.0, 0.8333, 0.473], ["C", 0.0, 0.3333, 0.473], ["Si", 0.1667, 0.6667, 0.4319], ["Si", 0.3333, 0.0, 0.4319], ["Si", 0.1667, 0.1667, 0.4319], ["Si", 0.3333, 0.5, 0.4319], ["Si", 0.5, 0.8333, 0.4319], ["Si", 0.5, 0.3333, 0.4319], ["Si", 0.6667, 0.6667, 0.4319], ["Si", 0.8333, 0.0, 0.4319], ["Si", 0.6667, 0.1667, 0.4319], ["Si", 0.8333, 0.5, 0.4319], ["Si", 0.0, 0.8333, 0.4319], ["Si", 0.0, 0.3333, 0.4319], ["C", 1.0, 0.5, 0.4184], ["C", 0.1667, 0.8333, 0.4184], ["C", 0.0, 0.0, 0.4184], ["C", 0.1667, 0.3333, 0.4184], ["C", 0.3333, 0.6667, 0.4184], ["C", 0.3333, 0.1667, 0.4184], ["C", 0.5, 0.5, 0.4184], ["C", 0.6667, 0.8333, 0.4184], ["C", 0.5, 1.0, 0.4184], ["C", 0.6667, 0.3333, 0.4184], ["C", 0.8333, 0.6667, 0.4184], ["C", 0.8333, 0.1667, 0.4184], ["Si", 1.0, 0.5, 0.3771], ["Si", 0.1667, 0.8333, 0.3771], ["Si", 0.0, 0.0, 0.3771], ["Si", 0.1667, 0.3333, 0.3771], ["Si", 0.3333, 0.6667, 0.3771], ["Si", 0.3333, 0.1667, 0.3771], ["Si", 0.5, 0.5, 0.3771], ["Si", 0.6667, 0.8333, 0.3771], ["Si", 0.5, 1.0, 0.3771], ["Si", 0.6667, 0.3333, 0.3771], ["Si", 0.8333, 0.6667, 0.3771], ["Si", 0.8333, 0.1667, 0.3771], ["C", 0.1667, 0.6667, 0.3634], ["C", 0.3333, 0.0, 0.3634], ["C", 0.1667, 0.1667, 0.3634], ["C", 0.3333, 0.5, 0.3634], ["C", 0.5, 0.8333, 0.3634], ["C", 0.5, 0.3333, 0.3634], ["C", 0.6667, 0.6667, 0.3634], ["C", 0.8333, 0.0, 0.3634], ["C", 0.6667, 0.1667, 0.3634], ["C", 0.8333, 0.5, 0.3634], ["C", 0.0, 0.8333, 0.3634], ["C", 0.0, 0.3333, 0.3634], ["H", 0.1667, 0.6667, 0.3401], ["H", 0.3333, 0.0, 0.3401], ["H", 0.1667, 0.1667, 0.3401], ["H", 0.3333, 0.5, 0.3401], ["H", 0.5, 0.8333, 0.3401], ["H", 0.5, 0.3333, 0.3401], ["H", 0.6667, 0.6667, 0.3401], ["H", 0.8333, 0.0, 0.3401], ["H", 0.6667, 0.1667, 0.3401], ["H", 0.8333, 0.5, 0.3401], ["H", 0.0, 0.8333, 0.3401], ["H", 0.0, 0.3333, 0.3401], ["Si", 0.002, 0.5032, 0.0013], ["Si", 0.1689, 0.837, 0.0032], ["Si", 0.0004, 0.0065, 0.0006], ["Si", 0.168, 0.334, 0.9995], ["Si", 0.3344, 0.6703, 0.9993], ["Si", 0.3359, 0.173, 0.9992], ["Si", 0.5015, 0.5033, 0.9995], ["Si", 0.6676, 0.8385, 0.9998], ["Si", 0.4995, 0.0025, 0.001], ["Si", 0.6696, 0.3398, 0.9989], ["Si", 0.8345, 0.6694, 0.0019], ["Si", 0.8317, 0.1695, 0.9998], ["C", 0.1689, 0.6688, 0.0142], ["C", 0.3356, 0.0057, 0.0144], ["C", 0.1683, 0.1698, 0.014], ["C", 0.3334, 0.5034, 0.013], ["C", 0.4995, 0.8357, 0.0138], ["C", 0.5029, 0.3376, 0.0134], ["C", 0.6675, 0.6707, 0.0132], ["C", 0.8332, 0.0035, 0.014], ["C", 0.6654, 0.1702, 0.013], ["C", 0.8352, 0.5028, 0.0146], ["C", 0.0006, 0.8378, 0.0142], ["C", 0.0015, 0.3355, 0.0132], ["Si", 0.1673, 0.6665, 0.0552], ["Si", 0.3343, 0.0018, 0.0552], ["Si", 0.1671, 0.1674, 0.0548], ["Si", 0.3332, 0.5005, 0.0544], ["Si", 0.4998, 0.8335, 0.0549], ["Si", 0.5005, 0.3339, 0.0544], ["Si", 0.6664, 0.6671, 0.0546], ["Si", 0.8332, 0.0006, 0.0548], ["Si", 0.6662, 0.1674, 0.0545], ["Si", 0.8332, 0.5, 0.0552], ["Si", 0.9999, 0.8343, 0.0553], ["Si", 0.0005, 0.3334, 0.0546], ["C", 0.1667, 0.5, 0.0684], ["C", 0.3333, 0.8333, 0.0684], ["C", 0.1667, 1.0, 0.0684], ["C", 0.3333, 0.3333, 0.0684], ["C", 0.5, 0.6667, 0.0684], ["C", 0.5, 0.1667, 0.0684], ["C", 0.6667, 0.5, 0.0684], ["C", 0.8333, 0.8333, 0.0684], ["C", 0.6667, 1.0, 0.0684], ["C", 0.8333, 0.3333, 0.0684], ["C", 0.0, 0.6667, 0.0684], ["C", 0.0, 0.1667, 0.0684], ["Si", 0.1667, 0.5, 0.1096], ["Si", 0.3333, 0.8333, 0.1096], ["Si", 0.1667, 1.0, 0.1096], ["Si", 0.3333, 0.3333, 0.1096], ["Si", 0.5, 0.6667, 0.1096], ["Si", 0.5, 0.1667, 0.1096], ["Si", 0.6667, 0.5, 0.1096], ["Si", 0.8333, 0.8333, 0.1096], ["Si", 0.6667, 1.0, 0.1096], ["Si", 0.8333, 0.3333, 0.1096], ["Si", 0.0, 0.6667, 0.1096], ["Si", 0.0, 0.1667, 0.1096], ["C", 0.1667, 0.6667, 0.1233], ["C", 0.3333, 0.0, 0.1233], ["C", 0.1667, 0.1667, 0.1233], ["C", 0.3333, 0.5, 0.1233], ["C", 0.5, 0.8333, 0.1233], ["C", 0.5, 0.3333, 0.1233], ["C", 0.6667, 0.6667, 0.1233], ["C", 0.8333, 0.0, 0.1233], ["C", 0.6667, 0.1667, 0.1233], ["C", 0.8333, 0.5, 0.1233], ["C", 0.0, 0.8333, 0.1233], ["C", 0.0, 0.3333, 0.1233], ["Si", 0.1667, 0.6667, 0.1644], ["Si", 0.3333, 0.0, 0.1644], ["Si", 0.1667, 0.1667, 0.1644], ["Si", 0.3333, 0.5, 0.1644], ["Si", 0.5, 0.8333, 0.1644], ["Si", 0.5, 0.3333, 0.1644], ["Si", 0.6667, 0.6667, 0.1644], ["Si", 0.8333, 0.0, 0.1644], ["Si", 0.6667, 0.1667, 0.1644], ["Si", 0.8333, 0.5, 0.1644], ["Si", 0.0, 0.8333, 0.1644], ["Si", 0.0, 0.3333, 0.1644], ["C", 1.0, 0.5, 0.1779], ["C", 0.1667, 0.8333, 0.1779], ["C", 0.0, 0.0, 0.1779], ["C", 0.1667, 0.3333, 0.1779], ["C", 0.3333, 0.6667, 0.1779], ["C", 0.3333, 0.1667, 0.1779], ["C", 0.5, 0.5, 0.1779], ["C", 0.6667, 0.8333, 0.1779], ["C", 0.5, 1.0, 0.1779], ["C", 0.6667, 0.3333, 0.1779], ["C", 0.8333, 0.6667, 0.1779], ["C", 0.8333, 0.1667, 0.1779], ["Si", 1.0, 0.5, 0.2191], ["Si", 0.1667, 0.8333, 0.2191], ["Si", 0.0, 0.0, 0.2191], ["Si", 0.1667, 0.3333, 0.2191], ["Si", 0.3333, 0.6667, 0.2191], ["Si", 0.3333, 0.1667, 0.2191], ["Si", 0.5, 0.5, 0.2191], ["Si", 0.6667, 0.8333, 0.2191], ["Si", 0.5, 1.0, 0.2191], ["Si", 0.6667, 0.3333, 0.2191], ["Si", 0.8333, 0.6667, 0.2191], ["Si", 0.8333, 0.1667, 0.2191], ["C", 0.1667, 0.6667, 0.2329], ["C", 0.3333, 0.0, 0.2329], ["C", 0.1667, 0.1667, 0.2329], ["C", 0.3333, 0.5, 0.2329], ["C", 0.5, 0.8333, 0.2329], ["C", 0.5, 0.3333, 0.2329], ["C", 0.6667, 0.6667, 0.2329], ["C", 0.8333, 0.0, 0.2329], ["C", 0.6667, 0.1667, 0.2329], ["C", 0.8333, 0.5, 0.2329], ["C", 0.0, 0.8333, 0.2329], ["C", 0.0, 0.3333, 0.2329], ["H", 0.1667, 0.6667, 0.2562], ["H", 0.3333, 0.0, 0.2562], ["H", 0.1667, 0.1667, 0.2562], ["H", 0.3333, 0.5, 0.2562], ["H", 0.5, 0.8333, 0.2562], ["H", 0.5, 0.3333, 0.2562], ["H", 0.6667, 0.6667, 0.2562], ["H", 0.8333, 0.0, 0.2562], ["H", 0.6667, 0.1667, 0.2562], ["H", 0.8333, 0.5, 0.2562], ["H", 0.0, 0.8333, 0.2562], ["H", 0.0, 0.3333, 0.2562], ["N", 0.4227, 0.5847, 0.6834], ["O", 0.9061, 0.8825, 0.9039], ["Al", 0.4877, 0.772, 0.6959], ["O", 0.8444, 0.6653, 0.966], ["O", 0.676, 0.8535, 0.7036], ["Al", 0.7882, 0.0726, 0.7876], ["O", 0.1766, 0.3244, 0.9636], ["Al", 0.0558, 0.856, 0.7652], ["O", 0.0481, 0.4322, 0.742], ["N", 0.9453, 0.17, 0.8161], ["O", 0.5186, 0.6693, 0.7867], ["O", 0.3579, 0.1714, 0.6316], ["O", 0.9827, 0.1035, 0.6858], ["O", 0.8082, 0.1616, 0.634], ["Al", 0.3532, 0.8475, 0.6471], ["O", 0.8287, 0.1715, 0.965], ["O", 0.6656, 0.8304, 0.6324], ["O", 0.9141, 0.1511, 0.7547], ["N", 0.1807, 0.8321, 0.6361], ["O", 0.4084, 0.9899, 0.7891], ["Al", 0.8008, 0.6564, 0.7255], ["O", 0.3473, 0.416, 0.9124], ["Dy", 0.3673, 0.754, 0.7857], ["O", 0.9962, 0.4933, 0.6353], ["N", 0.9664, 0.9123, 0.8472], ["Dy", 0.6269, 0.5045, 0.6608], ["Al", 0.1431, 0.9221, 0.8323], ["N", 0.5052, 0.8396, 0.9076], ["Al", 0.4732, 0.0178, 0.8267], ["Al", 0.9581, 0.0198, 0.8767], ["N", 0.087, 0.7172, 0.8433], ["Dy", 0.0104, 0.8468, 0.9386], ["O", 0.8919, 0.8197, 0.7451], ["O", 0.4081, 0.7345, 0.735], ["O", 0.6691, 0.348, 0.6324], ["Al", 0.3465, 0.5299, 0.6478], ["O", 0.5705, 0.3106, 0.7837], ["Dy", 0.9563, 0.156, 0.9329], ["O", 0.6279, 0.9813, 0.7646], ["O", 0.2573, 0.2703, 0.7044], ["Dy", 0.0755, 0.1161, 0.7295], ["Al", 0.2256, 0.647, 0.8439], ["Al", 0.0024, 0.6264, 0.8076], ["O", 0.5387, 0.3044, 0.684], ["O", 0.4791, 0.9848, 0.9638], ["Dy", 0.0893, 0.3567, 0.7863], ["Dy", 0.203, 0.1724, 0.6597], ["O", 0.4834, 0.5076, 0.6291], ["Al", 0.3296, 0.0075, 0.9502], ["Al", 0.5794, 0.1193, 0.7716], ["O", 0.3398, 0.6798, 0.631], ["N", 0.7986, 0.2756, 0.6982], ["Al", 0.8735, 0.2711, 0.7334], ["Dy", 0.3731, 0.4766, 0.7259], ["Al", 0.0348, 0.5919, 0.7398], ["Dy", 0.0057, 0.6693, 0.6623], ["O", 0.6537, 0.8448, 0.9647], ["Dy", 0.354, 0.9293, 0.8792], ["Dy", 0.1563, 0.5955, 0.9257], ["Dy", 0.6071, 0.1598, 0.6631], ["Al", 0.8473, 0.5143, 0.9494], ["Al", 0.6401, 0.9453, 0.8787], ["O", 0.9009, 0.4254, 0.8092], ["Dy", 0.8213, 0.2348, 0.8436], ["N", 0.1067, 0.7126, 0.772], ["O", 0.475, 0.1185, 0.7403], ["Dy", 0.6762, 0.6989, 0.8202], ["O", 0.61, 0.5543, 0.7316], ["O", 0.1813, 0.8475, 0.9678], ["O", 0.05, 0.3749, 0.9155], ["N", 0.3303, 0.0478, 0.8434], ["Dy", 0.9687, 0.2978, 0.6639], ["O", 0.1029, 0.1823, 0.8902], ["Al", 0.9641, 0.0045, 0.8134], ["N", 0.4313, 0.9012, 0.6831], ["O", 0.2045, 0.5584, 0.8101], ["O", 0.0068, 0.0045, 0.6335], ["O", 0.0015, 0.5145, 0.9653], ["O", 0.4973, 0.9944, 0.6285], ["O", 0.5865, 0.0649, 0.8627], ["O", 0.3866, 0.8193, 0.8349], ["O", 0.8418, 0.5308, 0.7432], ["O", 0.0994, 0.6948, 0.7078], ["O", 0.1831, 0.9916, 0.7403], ["O", 0.8203, 0.6072, 0.8018], ["Dy", 0.8884, 0.6968, 0.873], ["O", 0.7575, 0.2748, 0.7611], ["Al", 0.3444, 0.3441, 0.9472], ["Dy", 0.3269, 0.1524, 0.7794], ["N", 0.1832, 0.3529, 0.6375], ["O", 0.8262, 0.0783, 0.8838], ["O", 0.3406, 0.6867, 0.9626], ["O", 0.2394, 0.9274, 0.9174], ["O", 0.4897, 0.4927, 0.9645], ["Dy", 0.6286, 0.332, 0.7255], ["Al", 0.7618, 0.4279, 0.7847], ["Al", 0.1857, 0.3729, 0.8922], ["O", 0.6624, 0.1205, 0.8098], ["O", 0.8286, 0.6671, 0.6329], ["O", 0.9426, 0.6133, 0.9172], ["O", 0.9945, 0.0084, 0.9648], ["N", 0.104, 0.9795, 0.796], ["N", 0.2493, 0.558, 0.8763], ["Al", 0.5077, 0.841, 0.9466], ["O", 0.8231, 0.6809, 0.6878], ["N", 0.3382, 0.174, 0.9616], ["Dy", 0.8204, 0.8888, 0.6658], ["O", 0.628, 0.8094, 0.8558], ["Dy", 0.3158, 0.8941, 0.7229], ["Dy", 0.6637, 0.8091, 0.7507], ["Dy", 0.4947, 0.6289, 0.8868], ["O", 0.6644, 0.5867, 0.8637], ["O", 0.2361, 0.2951, 0.7644], ["O", 0.7937, 0.907, 0.7944], ["O", 0.6955, 0.3641, 0.9637]]}, "structure_after_r2scan": {"lattice_angstrom": [[9.228, 5.328, 0.0], [-9.228, 5.328, 0.0], [0.0, 0.0, 45.958]], "sites_fractional": [["Si", 0.9986, 0.4954, 0.5981], ["Si", 0.1663, 0.8323, 0.5985], ["Si", 1.0, 0.9988, 0.5971], ["Si", 0.1665, 0.3313, 0.5985], ["Si", 0.3321, 0.6668, 0.5939], ["Si", 0.3381, 0.1653, 0.5961], ["Si", 0.4974, 0.4992, 0.5932], ["Si", 0.6651, 0.8312, 0.597], ["Si", 0.4974, 0.9976, 0.5933], ["Si", 0.6666, 0.3354, 0.5964], ["Si", 0.8319, 0.6659, 0.5968], ["Si", 0.8263, 0.162, 0.5971], ["C", 0.1633, 0.6639, 0.5832], ["C", 0.3304, 0.9969, 0.5818], ["C", 0.1679, 0.1661, 0.5837], ["C", 0.3293, 0.4983, 0.5819], ["C", 0.5002, 0.8315, 0.5815], ["C", 0.501, 0.3339, 0.5818], ["C", 0.6666, 0.6661, 0.5823], ["C", 0.8322, 0.999, 0.5834], ["C", 0.6649, 0.1672, 0.5825], ["C", 0.835, 0.5002, 0.5834], ["C", 0.9995, 0.8322, 0.5837], ["C", 0.9976, 0.3291, 0.5843], ["Si", 0.1653, 0.6661, 0.5419], ["Si", 0.3318, 0.9989, 0.5413], ["Si", 0.1667, 0.1667, 0.5422], ["Si", 0.3317, 0.4991, 0.5411], ["Si", 0.5003, 0.8327, 0.541], ["Si", 0.5004, 0.3331, 0.5412], ["Si", 0.6673, 0.6671, 0.5414], ["Si", 0.8332, 0.9999, 0.542], ["Si", 0.6667, 0.1672, 0.5414], ["Si", 0.834, 0.5002, 0.542], ["Si", 0.0003, 0.8331, 0.5422], ["Si", 0.9997, 0.3324, 0.5424], ["C", 0.1667, 0.5, 0.5279], ["C", 0.3333, 0.8333, 0.5279], ["C", 0.1667, 1.0, 0.5279], ["C", 0.3333, 0.3333, 0.5279], ["C", 0.5, 0.6667, 0.5279], ["C", 0.5, 0.1667, 0.5279], ["C", 0.6667, 0.5, 0.5279], ["C", 0.8333, 0.8333, 0.5279], ["C", 0.6667, 1.0, 0.5279], ["C", 0.8333, 0.3333, 0.5279], ["C", 0.0, 0.6667, 0.5279], ["C", 0.0, 0.1667, 0.5279], ["Si", 0.1667, 0.5, 0.4867], ["Si", 0.3333, 0.8333, 0.4867], ["Si", 0.1667, 1.0, 0.4867], ["Si", 0.3333, 0.3333, 0.4867], ["Si", 0.5, 0.6667, 0.4867], ["Si", 0.5, 0.1667, 0.4867], ["Si", 0.6667, 0.5, 0.4867], ["Si", 0.8333, 0.8333, 0.4867], ["Si", 0.6667, 1.0, 0.4867], ["Si", 0.8333, 0.3333, 0.4867], ["Si", 0.0, 0.6667, 0.4867], ["Si", 0.0, 0.1667, 0.4867], ["C", 0.1667, 0.6667, 0.473], ["C", 0.3333, 0.0, 0.473], ["C", 0.1667, 0.1667, 0.473], ["C", 0.3333, 0.5, 0.473], ["C", 0.5, 0.8333, 0.473], ["C", 0.5, 0.3333, 0.473], ["C", 0.6667, 0.6667, 0.473], ["C", 0.8333, 0.0, 0.473], ["C", 0.6667, 0.1667, 0.473], ["C", 0.8333, 0.5, 0.473], ["C", 0.0, 0.8333, 0.473], ["C", 0.0, 0.3333, 0.473], ["Si", 0.1667, 0.6667, 0.4319], ["Si", 0.3333, 0.0, 0.4319], ["Si", 0.1667, 0.1667, 0.4319], ["Si", 0.3333, 0.5, 0.4319], ["Si", 0.5, 0.8333, 0.4319], ["Si", 0.5, 0.3333, 0.4319], ["Si", 0.6667, 0.6667, 0.4319], ["Si", 0.8333, 0.0, 0.4319], ["Si", 0.6667, 0.1667, 0.4319], ["Si", 0.8333, 0.5, 0.4319], ["Si", 0.0, 0.8333, 0.4319], ["Si", 0.0, 0.3333, 0.4319], ["C", 1.0, 0.5, 0.4184], ["C", 0.1667, 0.8333, 0.4184], ["C", 0.0, 0.0, 0.4184], ["C", 0.1667, 0.3333, 0.4184], ["C", 0.3333, 0.6667, 0.4184], ["C", 0.3333, 0.1667, 0.4184], ["C", 0.5, 0.5, 0.4184], ["C", 0.6667, 0.8333, 0.4184], ["C", 0.5, 1.0, 0.4184], ["C", 0.6667, 0.3333, 0.4184], ["C", 0.8333, 0.6667, 0.4184], ["C", 0.8333, 0.1667, 0.4184], ["Si", 1.0, 0.5, 0.3771], ["Si", 0.1667, 0.8333, 0.3771], ["Si", 0.0, 0.0, 0.3771], ["Si", 0.1667, 0.3333, 0.3771], ["Si", 0.3333, 0.6667, 0.3771], ["Si", 0.3333, 0.1667, 0.3771], ["Si", 0.5, 0.5, 0.3771], ["Si", 0.6667, 0.8333, 0.3771], ["Si", 0.5, 1.0, 0.3771], ["Si", 0.6667, 0.3333, 0.3771], ["Si", 0.8333, 0.6667, 0.3771], ["Si", 0.8333, 0.1667, 0.3771], ["C", 0.1667, 0.6667, 0.3634], ["C", 0.3333, 0.0, 0.3634], ["C", 0.1667, 0.1667, 0.3634], ["C", 0.3333, 0.5, 0.3634], ["C", 0.5, 0.8333, 0.3634], ["C", 0.5, 0.3333, 0.3634], ["C", 0.6667, 0.6667, 0.3634], ["C", 0.8333, 0.0, 0.3634], ["C", 0.6667, 0.1667, 0.3634], ["C", 0.8333, 0.5, 0.3634], ["C", 0.0, 0.8333, 0.3634], ["C", 0.0, 0.3333, 0.3634], ["H", 0.1667, 0.6667, 0.3401], ["H", 0.3333, 0.0, 0.3401], ["H", 0.1667, 0.1667, 0.3401], ["H", 0.3333, 0.5, 0.3401], ["H", 0.5, 0.8333, 0.3401], ["H", 0.5, 0.3333, 0.3401], ["H", 0.6667, 0.6667, 0.3401], ["H", 0.8333, 0.0, 0.3401], ["H", 0.6667, 0.1667, 0.3401], ["H", 0.8333, 0.5, 0.3401], ["H", 0.0, 0.8333, 0.3401], ["H", 0.0, 0.3333, 0.3401], ["Si", 0.0018, 0.5004, 0.0014], ["Si", 0.1689, 0.834, 0.0028], ["Si", 0.9999, 0.0034, 0.0003], ["Si", 0.1673, 0.3312, 0.9994], ["Si", 0.3337, 0.667, 0.9994], ["Si", 0.3352, 0.1695, 0.999], ["Si", 0.5005, 0.5003, 0.9992], ["Si", 0.6671, 0.8357, 0.9994], ["Si", 0.4996, 0.9995, 0.0006], ["Si", 0.6688, 0.3368, 0.9986], ["Si", 0.8339, 0.6668, 0.0015], ["Si", 0.8316, 0.1672, 0.9993], ["C", 0.1684, 0.6663, 0.0141], ["C", 0.3357, 0.0028, 0.0141], ["C", 0.1677, 0.167, 0.0138], ["C", 0.333, 0.5008, 0.0129], ["C", 0.4995, 0.8334, 0.0136], ["C", 0.5023, 0.3351, 0.0133], ["C", 0.667, 0.6682, 0.0128], ["C", 0.8328, 0.0011, 0.0136], ["C", 0.6653, 0.1678, 0.0126], ["C", 0.8347, 0.5005, 0.0144], ["C", 0.0005, 0.8353, 0.0138], ["C", 0.001, 0.3331, 0.0131], ["Si", 0.1673, 0.6661, 0.0551], ["Si", 0.3343, 0.0014, 0.0551], ["Si", 0.167, 0.1668, 0.0546], ["Si", 0.333, 0.5, 0.0543], ["Si", 0.4997, 0.8331, 0.0547], ["Si", 0.5005, 0.3334, 0.0543], ["Si", 0.6663, 0.6667, 0.0545], ["Si", 0.8331, 0.0002, 0.0546], ["Si", 0.666, 0.1668, 0.0543], ["Si", 0.833, 0.4995, 0.0551], ["Si", 0.9998, 0.8339, 0.0551], ["Si", 0.0004, 0.3329, 0.0545], ["C", 0.1667, 0.5, 0.0684], ["C", 0.3333, 0.8333, 0.0684], ["C", 0.1667, 1.0, 0.0684], ["C", 0.3333, 0.3333, 0.0684], ["C", 0.5, 0.6667, 0.0684], ["C", 0.5, 0.1667, 0.0684], ["C", 0.6667, 0.5, 0.0684], ["C", 0.8333, 0.8333, 0.0684], ["C", 0.6667, 1.0, 0.0684], ["C", 0.8333, 0.3333, 0.0684], ["C", 0.0, 0.6667, 0.0684], ["C", 0.0, 0.1667, 0.0684], ["Si", 0.1667, 0.5, 0.1096], ["Si", 0.3333, 0.8333, 0.1096], ["Si", 0.1667, 1.0, 0.1096], ["Si", 0.3333, 0.3333, 0.1096], ["Si", 0.5, 0.6667, 0.1096], ["Si", 0.5, 0.1667, 0.1096], ["Si", 0.6667, 0.5, 0.1096], ["Si", 0.8333, 0.8333, 0.1096], ["Si", 0.6667, 1.0, 0.1096], ["Si", 0.8333, 0.3333, 0.1096], ["Si", 0.0, 0.6667, 0.1096], ["Si", 0.0, 0.1667, 0.1096], ["C", 0.1667, 0.6667, 0.1233], ["C", 0.3333, 0.0, 0.1233], ["C", 0.1667, 0.1667, 0.1233], ["C", 0.3333, 0.5, 0.1233], ["C", 0.5, 0.8333, 0.1233], ["C", 0.5, 0.3333, 0.1233], ["C", 0.6667, 0.6667, 0.1233], ["C", 0.8333, 0.0, 0.1233], ["C", 0.6667, 0.1667, 0.1233], ["C", 0.8333, 0.5, 0.1233], ["C", 0.0, 0.8333, 0.1233], ["C", 0.0, 0.3333, 0.1233], ["Si", 0.1667, 0.6667, 0.1644], ["Si", 0.3333, 0.0, 0.1644], ["Si", 0.1667, 0.1667, 0.1644], ["Si", 0.3333, 0.5, 0.1644], ["Si", 0.5, 0.8333, 0.1644], ["Si", 0.5, 0.3333, 0.1644], ["Si", 0.6667, 0.6667, 0.1644], ["Si", 0.8333, 0.0, 0.1644], ["Si", 0.6667, 0.1667, 0.1644], ["Si", 0.8333, 0.5, 0.1644], ["Si", 0.0, 0.8333, 0.1644], ["Si", 0.0, 0.3333, 0.1644], ["C", 1.0, 0.5, 0.1779], ["C", 0.1667, 0.8333, 0.1779], ["C", 0.0, 0.0, 0.1779], ["C", 0.1667, 0.3333, 0.1779], ["C", 0.3333, 0.6667, 0.1779], ["C", 0.3333, 0.1667, 0.1779], ["C", 0.5, 0.5, 0.1779], ["C", 0.6667, 0.8333, 0.1779], ["C", 0.5, 1.0, 0.1779], ["C", 0.6667, 0.3333, 0.1779], ["C", 0.8333, 0.6667, 0.1779], ["C", 0.8333, 0.1667, 0.1779], ["Si", 1.0, 0.5, 0.2191], ["Si", 0.1667, 0.8333, 0.2191], ["Si", 0.0, 0.0, 0.2191], ["Si", 0.1667, 0.3333, 0.2191], ["Si", 0.3333, 0.6667, 0.2191], ["Si", 0.3333, 0.1667, 0.2191], ["Si", 0.5, 0.5, 0.2191], ["Si", 0.6667, 0.8333, 0.2191], ["Si", 0.5, 1.0, 0.2191], ["Si", 0.6667, 0.3333, 0.2191], ["Si", 0.8333, 0.6667, 0.2191], ["Si", 0.8333, 0.1667, 0.2191], ["C", 0.1667, 0.6667, 0.2329], ["C", 0.3333, 0.0, 0.2329], ["C", 0.1667, 0.1667, 0.2329], ["C", 0.3333, 0.5, 0.2329], ["C", 0.5, 0.8333, 0.2329], ["C", 0.5, 0.3333, 0.2329], ["C", 0.6667, 0.6667, 0.2329], ["C", 0.8333, 0.0, 0.2329], ["C", 0.6667, 0.1667, 0.2329], ["C", 0.8333, 0.5, 0.2329], ["C", 0.0, 0.8333, 0.2329], ["C", 0.0, 0.3333, 0.2329], ["H", 0.1667, 0.6667, 0.2562], ["H", 0.3333, 0.0, 0.2562], ["H", 0.1667, 0.1667, 0.2562], ["H", 0.3333, 0.5, 0.2562], ["H", 0.5, 0.8333, 0.2562], ["H", 0.5, 0.3333, 0.2562], ["H", 0.6667, 0.6667, 0.2562], ["H", 0.8333, 0.0, 0.2562], ["H", 0.6667, 0.1667, 0.2562], ["H", 0.8333, 0.5, 0.2562], ["H", 0.0, 0.8333, 0.2562], ["H", 0.0, 0.3333, 0.2562], ["N", 0.4158, 0.5643, 0.683], ["O", 0.9047, 0.8705, 0.9035], ["Al", 0.4823, 0.7516, 0.6955], ["O", 0.8446, 0.6613, 0.9655], ["O", 0.6697, 0.8295, 0.7029], ["Al", 0.7804, 0.0472, 0.7864], ["O", 0.1751, 0.3205, 0.9634], ["Al", 0.0472, 0.8309, 0.7643], ["O", 0.041, 0.4078, 0.7413], ["N", 0.9355, 0.1443, 0.8149], ["O", 0.5104, 0.6426, 0.7864], ["O", 0.3559, 0.1678, 0.631], ["O", 0.9766, 0.0877, 0.6854], ["O", 0.8062, 0.1582, 0.6332], ["Al", 0.3476, 0.8362, 0.6473], ["O", 0.8296, 0.1689, 0.9643], ["O", 0.6652, 0.8276, 0.6323], ["O", 0.9071, 0.1285, 0.754], ["N", 0.1759, 0.8239, 0.636], ["O", 0.4007, 0.9608, 0.7874], ["Al", 0.7942, 0.6322, 0.725], ["O", 0.3433, 0.3998, 0.9121], ["Dy", 0.3586, 0.7264, 0.7853], ["O", 0.9943, 0.4843, 0.6346], ["N", 0.9601, 0.8925, 0.8468], ["Dy", 0.6207, 0.4897, 0.661], ["Al", 0.1333, 0.898, 0.8315], ["N", 0.4992, 0.8251, 0.9073], ["Al", 0.4649, 0.9917, 0.8253], ["Al", 0.9538, 0.0046, 0.876], ["N", 0.0804, 0.6953, 0.8427], ["Dy", 0.0123, 0.8405, 0.9387], ["O", 0.8837, 0.795, 0.7444], ["O", 0.4025, 0.7081, 0.7347], ["O", 0.6664, 0.3421, 0.6322], ["Al", 0.3424, 0.5188, 0.6473], ["O", 0.5626, 0.2831, 0.7835], ["Dy", 0.9533, 0.1446, 0.9329], ["O", 0.6229, 0.9583, 0.7628], ["O", 0.2501, 0.2531, 0.704], ["Dy", 0.0717, 0.0959, 0.7292], ["Al", 0.2205, 0.6264, 0.8435], ["Al", 0.9953, 0.6008, 0.8071], ["O", 0.5326, 0.2875, 0.6835], ["O", 0.4793, 0.98, 0.9632], ["Dy", 0.0809, 0.3311, 0.7858], ["Dy", 0.1975, 0.1617, 0.6592], ["O", 0.4831, 0.5025, 0.6288], ["Al", 0.3301, 0.0032, 0.95], ["Al", 0.5721, 0.0944, 0.7705], ["O", 0.337, 0.6709, 0.6308], ["N", 0.7914, 0.2574, 0.6976], ["Al", 0.8662, 0.2477, 0.7327], ["Dy", 0.367, 0.457, 0.7259], ["Al", 0.0267, 0.5668, 0.7392], ["Dy", 0.0018, 0.6558, 0.6618], ["O", 0.6529, 0.84, 0.9641], ["Dy", 0.347, 0.914, 0.8783], ["Dy", 0.1542, 0.5813, 0.9268], ["Dy", 0.6052, 0.1504, 0.6623], ["Al", 0.8471, 0.5094, 0.9496], ["Al", 0.6334, 0.9269, 0.8783], ["O", 0.8936, 0.3995, 0.8081], ["Dy", 0.811, 0.2085, 0.8424], ["N", 0.0987, 0.6876, 0.7713], ["O", 0.4666, 0.0958, 0.7396], ["Dy", 0.6684, 0.6753, 0.8203], ["O", 0.6029, 0.5307, 0.7305], ["O", 0.1831, 0.8431, 0.9673], ["O", 0.0485, 0.3627, 0.9149], ["N", 0.3226, 0.0252, 0.8408], ["Dy", 0.965, 0.285, 0.6637], ["O", 0.098, 0.1703, 0.888], ["Al", 0.9557, 0.9802, 0.8126], ["N", 0.4237, 0.8805, 0.6833], ["O", 0.1944, 0.5345, 0.8098], ["O", 0.0026, 0.0006, 0.6329], ["O", 0.0014, 0.5098, 0.9652], ["O", 0.49, 0.984, 0.6286], ["O", 0.5776, 0.0429, 0.8614], ["O", 0.3799, 0.7958, 0.8334], ["O", 0.8342, 0.5064, 0.7427], ["O", 0.0924, 0.6703, 0.7072], ["O", 0.1752, 0.9662, 0.7394], ["O", 0.8118, 0.5809, 0.8015], ["Dy", 0.8857, 0.683, 0.8737], ["O", 0.7494, 0.2504, 0.7602], ["Al", 0.3425, 0.3367, 0.9476], ["Dy", 0.3193, 0.1258, 0.7795], ["N", 0.1801, 0.3431, 0.6367], ["O", 0.8198, 0.0613, 0.8822], ["O", 0.3384, 0.6799, 0.9625], ["O", 0.2421, 0.9276, 0.9167], ["O", 0.4874, 0.4882, 0.9642], ["Dy", 0.6201, 0.3096, 0.7252], ["Al", 0.7533, 0.4022, 0.7845], ["Al", 0.1836, 0.3591, 0.8918], ["O", 0.6529, 0.0924, 0.8086], ["O", 0.8261, 0.6632, 0.633], ["O", 0.9438, 0.6041, 0.9172], ["O", 0.9939, 0.0024, 0.9643], ["N", 0.0936, 0.9528, 0.7951], ["N", 0.2519, 0.5416, 0.8753], ["Al", 0.5049, 0.8332, 0.9465], ["O", 0.8172, 0.66, 0.6875], ["N", 0.337, 0.1683, 0.9613], ["Dy", 0.8178, 0.8701, 0.6652], ["O", 0.621, 0.7901, 0.8555], ["Dy", 0.3105, 0.8682, 0.7238], ["Dy", 0.6564, 0.7827, 0.7503], ["Dy", 0.4926, 0.6141, 0.8876], ["O", 0.6618, 0.5701, 0.8646], ["O", 0.2279, 0.2692, 0.764], ["O", 0.785, 0.8811, 0.7938], ["O", 0.6936, 0.3597, 0.9632]]}, "definitions": "The barrier for holes is the channel's valence edge less the insulator's, and that for electrons is the insulator's conduction edge less the channel's. By our own rule, the glass's valence edge passes over one filled level for every 20 anions, which in oxides usually puts it 0.2 to 0.7 eV under the highest, and with nitrogen can put it further. Its conduction edge passes over up to as many empty levels that are spread over fewer than ten atoms.", "run_times": ["r²SCAN and HSE06 on the channel's crystal in our DFT code (8 atoms): 8 s on 16 vCPUs (Intel Xeon).", "melt, quench and vibrations of the glass with PET-MAD, 6 runs (109 atoms): 1,668 to 1,944 s each on 4 vCPUs (AMD EPYC).", "r²SCAN relaxation of the glass in our DFT code, 6 runs (109 atoms): 128 to 731 s each on 16 vCPUs (AMD EPYC, Intel Xeon).", "levels of the glass in our DFT code, once with HSE06 and twice with dielectric-dependent PBE0, 6 runs (109 atoms): 187 to 543 s each on 16 vCPUs (AMD EPYC, Intel Xeon).", "melt and quench of the insulator on the channel with PET-MAD, 10 runs (283 atoms): 1,103 to 1,355 s each on 16 vCPUs (AMD EPYC).", "r²SCAN relaxation of the stack in our DFT code, 10 runs (379 atoms): 196 to 485 s each on 16 vCPUs (AMD EPYC, Intel Xeon)."]}